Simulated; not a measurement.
{"formula": "Mn2CrO6", "space_group": "P-31m", "property": "Bader charges", "method": {"name": "r²SCAN+U (U = 1.7 eV on Mn and 1 eV on Cr), with Bader's analysis of the density", "program": "our DFT code", "known_error": "In our tests on over 100 crystals, our DFT code's and VASP's mean charges of an element differed by 0.01 e in the median, and by about 0.3 e at most, in perchlorates, where our DFT code's match a calculation with all the electrons."}, "notes": ["A Bader charge is not an oxidation state: in a salt it's usually smaller, and in an alloy it also counts how the atoms share the space.", "Our own script averages the atoms' charges, and gives any maximum of the density on a bond between two like atoms of a non-metal or metalloid to those atoms.", "Electrons between the atoms, as in an electride, count as an atom's unless the density has a maximum there.", "The remaining notes are on the crystal's structure and ground state.", "r²SCAN+U can choose the wrong magnetic order, or give one to a crystal that really has none."], "caution": "The crystal's structure or ground state is in some doubt; see the notes after the results.", "structure": {"cell": {"a": 4.772, "c": 4.212}, "sites": [["Mn", "2c", "1/3", "2/3", 0], ["Cr", "1b", 0, 0, 0.5], ["O", "6k", 0.3379, 0, 0.2424]], "relaxed_in": "r²SCAN+U (U = 1.7 eV on Mn and 1 eV on Cr)", "starting_structure": "a calculated one from the Open Quantum Materials Database"}, "values": {"mean_charges_e": {"Mn": 2.02, "Cr": 2.07, "O": -1.02}, "mean_basin_volumes_Å3": {"Mn": 6.5, "Cr": 7.2, "O": 10.5}}, "ground_state": {"method": "r²SCAN+U", "program": "our DFT code", "energy_above_hull_meV_per_atom": 63, "magnetic_order": "ferrimagnetic", "kind_of_order_is_decided_in_this_method": false}, "notes_on_the_results": {"notes": ["The remaining notes are on the crystal's structure and ground state.", "The magnetic order is undecided, since the lowest states are too close to rank with confidence.", "The Cr ions lie on a symmetry axis and, by a rough count from the net moment, may have their d level partly filled, and no run started from a Jahn–Teller distortion that alternates from ion to ion. So r²SCAN+U could have missed a gap that needs such a distortion, or an order of the orbitals or charges.", "The crystal comes out as a metal with its U, which suits insulators: a U favours moments, and an order of charges or orbitals that would open a gap can be missed."]}, "run_times": {"this_property": ["Our DFT code, r²SCAN+U single point with Bader charges (9 atoms, 1,200 k-points, spin-polarised): 34 s on 16 vCPUs (AMD EPYC)."]}}